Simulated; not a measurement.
{"formula": "BaSr2BiN", "space_group": "P4/mmm", "property": "orbital make-up of the electronic states", "method": {"name": "r²SCAN+rVV10, with Löwdin's projections of the states", "program": "our DFT code", "known_error": "In our tests on 61 crystals, our DFT code and VASP agreed within 0.05 eV on a centre and 1 point on a share nine times in ten, but another choice of orbitals often changes a share by 10 to 60% of itself, and typically moves a centre by 0.1 eV, or by 0.3 for an early metal's d and 0.7 for a metal's p."}, "notes": ["Our DFT code projects the states on free atoms' orbitals, made orthogonal by Löwdin's method, and our own script averages over energy, so counts and shares are approximate.", "A shell's centre is the mean energy of the middle 80% of its filled states, over all its element's atoms, and its marks are the means around their 10% and 90% points. Its count includes its share of the bonds, so a formally empty shell has one too.", "What a shell has below the lowest energy that is counted, as in the 2s bands of N, O and F, is left out, so its count can be short.", "Energies are from the Fermi level, and states are counted down to −12 eV, or −17 for Ba 5p and Bi 6s. A shell may have gaps between its marks, so its centre is a mean and needn't be a level. Weight in a distant band can pull a mark far out, and the centre too.", "Densities of states are of both spins, and are converged to about 5%, except beside narrow peaks and in dips. Those at the Fermi level are averaged over about 0.1 eV, so beside a steep edge they take in its tail.", "The rest of the states lies in shells that aren't named, such as most elements' outer s, or in no orbital, as between the atoms. Most metals' empty p shells aren't projected on, so their neighbours' counts and shares take in part of that weight.", "The empty d shells of Ba and Sr are projected on for the shares, and not for the counts.", "The d shells of Ba and Sr are wide enough to take in part of the neighbours' states, so their weight at the Fermi level can be too high.", "These states are calculated without spin–orbit coupling, which would split Ba 5p and Bi 6p."], "caution": "The crystal's structure or ground state is in some doubt; see the notes after the results.", "values": {"filled_shells": {"Ba 5p": {"electrons_per_atom": 5.9, "centre_eV": -13.49, "lower_mark_eV": -13.8, "upper_mark_eV": -12.1}, "Bi 6s": {"electrons_per_atom": 1.8, "centre_eV": -10.45, "lower_mark_eV": -10.6, "upper_mark_eV": -10.3}, "Bi 6p": {"electrons_per_atom": 4.8, "centre_eV": -1.98, "lower_mark_eV": -2.8, "upper_mark_eV": -1.4}, "N 2p": {"electrons_per_atom": 4.9, "centre_eV": -1.47, "lower_mark_eV": -2.4, "upper_mark_eV": -0.7}}, "states_at_the_fermi_level_per_eV_per_atom": 0.016, "mean_states_per_eV_per_atom_in_ranges_from_the_fermi_level": {"−1.5 to 0 eV": 0.48, "−0.3 to 0 eV": 0.063, "0 to 0.3 eV": 0.021, "0 to 1.5 eV": 0.19}, "shares_at_the_fermi_level_percent": {"N 2p": 57, "Sr 4d": 17, "Ba 5d": 14, "Bi 6p": 1, "Bi 6s": 1, "the rest": 11}, "states_at_the_fermi_level_per_eV_per_atom_of_its_element": {"Ba 5d": 0.011, "Sr 4d": 0.007, "Bi 6s": 0.001, "Bi 6p": 0.001, "N 2p": 0.044}}, "structure": {"cell": {"a": 5.247, "c": 5.453}, "sites": [["Ba", "1a", 0, 0, 0], ["Sr", "2e", 0, 0.5, 0.5], ["Bi", "1c", 0.5, 0.5, 0], ["N", "1b", 0, 0, 0.5]], "relaxed_in": "r²SCAN+rVV10", "starting_structure": "a calculated one from the Alexandria database"}, "ground_state": {"method": "r²SCAN+rVV10", "program": "our DFT code", "energy_above_hull_meV_per_atom": 45, "magnetic_order": "none"}, "notes_on_the_results": {"notes": ["Within 1.5 eV of the Fermi level the density of states, per eV and atom and averaged over about 0.1 eV, is highest (1.35) at the lower end of that range. Within 1.5 eV of the Fermi level it is lowest (0.009) at +0.05 eV.", "The remaining notes are on the crystal's structure and ground state.", "The ground state's bands, in r²SCAN+rVV10, touch or overlap only slightly, and that functional can close a real gap."]}, "run_times": {"this_property": ["Our DFT code, r²SCAN+rVV10 single point with density of states, 2 runs (5 atoms, 7×7×7 k-mesh, 2,028-point k-mesh for the density of states): 8 to 12 s each on 16 vCPUs (AMD EPYC).", "Of these, the runs added for the analysis of the shells (methods run: r²SCAN+rVV10) used 2.1 vCPU-minutes.", "Of these, the runs added for the analysis of the Fermi level (methods run: r²SCAN+rVV10) used 3.2 vCPU-minutes.", "A calculation may also rest on runs that weren't added for it."]}}